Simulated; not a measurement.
{"formula": "In3ZrF7", "space_group": "P1", "property": "Bader charges", "method": {"name": "r²SCAN+rVV10, with Bader's analysis of the density", "program": "our DFT code", "known_error": "In our tests on over 100 crystals, our DFT code's and VASP's mean charges of an element differed by 0.01 e in the median, and by about 0.3 e at most, in perchlorates, where our DFT code's match a calculation with all the electrons."}, "notes": ["Sites are numbered by element in the order of the structure's list, and are given only where an element's atoms differ by 0.05 e or more.", "A Bader charge is not an oxidation state: in a salt it's usually smaller, and in an alloy it also counts how the atoms share the space.", "Our own script averages the atoms' charges, and gives any maximum of the density on a bond between two like atoms of a non-metal or metalloid to those atoms.", "The remaining notes are on the crystal's structure and ground state.", "The gap of a halide in r²SCAN+rVV10 is typically 25 to 35% too narrow, by our tests."], "caution": "The crystal's structure or ground state is in some doubt; see the notes after the results.", "structure": {"cell": {"a": 5.223, "b": 6.39, "c": 6.407, "alpha": 105.53, "beta": 108.59, "gamma": 93.67}, "sites": [["In", "1a", 0, 0, 0], ["In", "1a", 0.2356, 0.77, 0.447], ["In", "1a", 0.7243, 0.1811, 0.4178], ["Zr", "1a", 0.4773, 0.4727, 0.8978], ["F", "1a", 0.1809, 0.3808, 0.5752], ["F", "1a", 0.201, 0.3627, 0.0189], ["F", "1a", 0.3697, 0.7727, -0.0757], ["F", "1a", 0.5876, 0.1721, 0.822], ["F", "1a", 0.7428, 0.5587, 0.7539], ["F", "1a", 0.7596, 0.5726, 0.2164], ["F", "1a", 0.9773, 0.972, 0.6392]], "relaxed_in": "r²SCAN+rVV10", "starting_structure": "a calculated one from the Alexandria database"}, "values": {"mean_charges_e": {"In": 0.9, "Zr": 2.86, "F": -0.79}, "charges_of_unlike_sites_e": {"In1": 0.94, "In2": 0.89, "In3": 0.86}, "mean_basin_volumes_Å3": {"In": 26.2, "Zr": 9.8, "F": 14.9}}, "ground_state": {"method": "r²SCAN+rVV10", "program": "our DFT code", "energy_above_hull_meV_per_atom": 60, "magnetic_order": "none"}, "notes_on_the_results": {"notes": ["The remaining notes are on the crystal's structure and ground state.", "The crystal's relaxation moved far from the starting structure."]}, "run_times": {"this_property": ["Our DFT code, r²SCAN+rVV10 single point with Bader charges (11 atoms, 210 k-points): 16 s on 16 vCPUs (AMD EPYC)."]}}